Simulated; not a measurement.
{"title": "F• breaking the Ge–Ge back bond of (*Ge)₂(*SiF)GeF, on Si₀.₅Ge₀.₅(100)-(2×1), with one F on each dimer atom", "sort": "a radical's attack on a back bond", "process": "chemical etching, by neutral molecules or atoms in a vacuum, with no ions, light or solvent", "equation": "(*Ge)₂(*SiF)GeF + F(g) → (*Ge)(*SiF)GeF₂ + *Ge•", "notation": "A star marks an atom that is bound to the rest of the solid, a dot a dangling bond, and (g) one molecule or atom in the gas.", "surface": "Si₀.₅Ge₀.₅(100)-(2×1), with one F on each dimer atom. It was made from the H-ended face, with F in place of each H.", "molecules": ["F, fluorine atom"], "series": [{"series": "A radical breaks one of a surface atom's bonds (the surface: Si₀.₅Ge₀.₅(100)-(2×1), with one F on each dimer atom; the site: 1; the bond: to *Ge (a back bond); the atom's end groups: F; the atom's bonds to the solid: 3; the atom that the radical attacks: the reacting one)", "what_changes": "the etchant", "here": "F"}, {"series": "A radical breaks one of a surface atom's bonds (the etchant: F; the surface: Si₀.₅Ge₀.₅(100)-(2×1), with one F on each dimer atom; the site: 1; the atom's end groups: F; the atom's bonds to the solid: 3; the atom that the radical attacks: the reacting one; the kind of bond: one to the solid)", "what_changes": "the bond", "here": "to *Ge (a back bond)"}, {"series": "A radical breaks one of a surface atom's bonds (the etchant: F; the atom's end groups: F; the atom's bonds to the solid: 3; the atom that the radical attacks: the reacting one; the kind of bond: one to the solid)", "what_changes": "the surface and its site, and where an atom has unlike bonds the one that breaks", "here": "Si₀.₅Ge₀.₅(100)-(2×1), with one F on each dimer atom; site 1; (*Ge)₂(*SiF)GeF; bond to *Ge (a back bond)"}, {"series": "A radical breaks one of a surface atom's bonds (the etchant: F; the surface: Si₀.₅Ge₀.₅(100)-(2×1), with one F on each dimer atom; the site: 1; the atom's end groups at first: F; the atom that the radical attacks: the reacting one; the kind of bond: one to the solid; the earlier steps' gas: F₂)", "what_changes": "the number of earlier steps on that atom, and where an atom has unlike bonds the one that breaks", "here": "0, (*Ge)₂(*SiF)GeF, bond to *Ge (a back bond)"}, {"series": "A radical breaks one of a surface atom's bonds (the etchant: X; the surface: Si₀.₅Ge₀.₅(100)-(2×1), with one X on each dimer atom; the site: atom 52, (*Ge)₂(*SiX)GeX; the bond: to *Ge (a back bond); the atom's end groups: X; the atom's bonds to the solid: 3; the atom that the radical attacks: the reacting one)", "what_changes": "the halogen X", "here": "F"}], "method": {"slab": "The slab was cut from the bulk crystal, with 7 atomic layers and an H-capped back. The lowest 2 layers and their H are held. For this record DFT relaxed all but the 32 held atoms of the slab's 80 (Ge₂₈Si₂₈H₁₆F₈), in a periodic cell of 11.07 by 11.07 Å at 90° (1.22 nm²) that is 25 Å high.", "dft": "Plane-wave PAW DFT, with a cutoff of 570 eV (around which the plane waves fade out), a 2×2 mesh of k-points shifted from Γ by 0.5 and 0.5 of a step, Gaussian smearing of 0.01 eV and a dipole correction. Each gas is one molecule in a box, at the same cutoff. Structures were converged on r²SCAN+rVV10's own forces, to 0.03 eV/Å unless a doubt says otherwise, by our optimiser, in which a learned potential only chooses the next point. Each energy is then a single point with a search for lower electronic states, magnetic ones included. The values in HSE06-D3(BJ), rev-vdW-DF2 and RPBE are such single points on r²SCAN+rVV10's structures, and not those methods' own minima or saddles. RPBE has no dispersion term, so can put a state that dispersion binds, as it does a large adsorbed molecule, far too high.", "search": "Paths were searched with the potential PET-MAD (PET-MAD-S 1.6, learned from r²SCAN without spin), with D3(BJ) added. From 2 choices of reacting atoms it relaxed 98 poses with the bonds half made, tried to climb from 7 of them to saddles, and drove the bonds from 26 other starts, and found 15 paths, repeats included. The lowest paths, if any, were then tried in DFT. A lower path, or another reaction altogether, may exist. Any barrier between the gas and the path's start wasn't searched for in DFT. Beside those counts, a second search from 25 new starts, with another learned potential, offered DFT two further paths. Paths that begin after some other reaction were refused. That was so for 10 of the first search's tries, so another reaction may come first. The lowest product was also sought by a second search, from new starts. Products with no other broken bond were also sought from every side of the bond. DFT's best path from those searches gave no barrier's value. In a further try DFT led the etchant to the bond along 5 open lines, which PET-MAD had helped to choose. On a line, one of the etchant's atoms was held near points 0.2 Å apart while the rest relaxed roughly, and was then let go. Saddles were sought freely from the humps of any line that ended as asked. Of 5 starts, 4 gave the step's new bonds with no other change, and 1 took the etchant to another atom or bond. The path that is given came from that try.", "clusters": "A value “on a cluster” is the slab's in HSE06-D3(BJ), plus the named method's less HSE06-D3(BJ)'s on H15F2Ge4Si5, which is cut from each structure around the reacting atoms, with H on its 15 cut bonds. A gas is its own cluster. Those runs are the DFT code's, all-electron and scalar-relativistic, with the functionals in x2c-TZVPPall with added diffuse functions, and with no counterpoise correction. Whatever the cluster leaves out, such as most of a molecule's binding by dispersion, stays the hybrid's. As a test of the cut, the change from r²SCAN+rVV10 to HSE06-D3(BJ) in the reaction energy differs by 0.08 eV between cluster and slab, or 3% of that value.", "zero_point_terms": "They are harmonic, from the vibrations of 9 atoms at and around the reacting bonds, with all the others held.", "warnings": "The optimiser's points go through the program's interface for dynamics, which can warn of a trajectory's energy whenever the search jumps to an unrelated structure. A real change of electronic state at a given structure shows against its single point, and is then listed as a doubt."}, "known_errors": ["For five abstractions of H from silanes and germane by H or Br atoms in the gas, whose measured activation energies are 0.03 to 0.22 eV, r²SCAN+rVV10 and HSE06-D3(BJ) gave no barrier, and CCSD(T) on r²SCAN+rVV10's paths was 67% too low, so all missed our mark. The highest step of one atom's removal didn't predict the measured activation energies of eight whole etches of Si and SiO₂, and missed our mark. Three of those, all by halogens or their atoms, had a stage for which no path to a stable product was found, and the other five were off by 0.8 eV on average (about 80%).", "In a random 44 steps with a whole barrier, a harder search from another seed moved that by a mean 0.04 eV (3%), and lowered no highest saddle by over 0.05 eV, but in two it found only a barrier 0.3 or 0.5 eV (5 or 48%) higher. Of eight with a partial or stray path, it lowered one by 1.05 eV (75% of those barriers' mean). Of 11 with no barrier, it gave a saddle in one. ", "Energies are electronic ones, extrapolated to no smearing, with no zero-point, thermal or entropy terms and no spin–orbit coupling. They hold for this slab and coverage, and the slab's size wasn't varied for this case."], "doubts": ["Semilocal DFT spreads an unpaired electron too widely, which usually lowers a radical's barriers, and can remove them.", "The alloy is one random arrangement, with each layer half Ge and every dimer Si–Ge, whereas Ge gathers at a real face.", "Some of these results are doubtful; see the notes after them."], "reacting_bonds": {"mechanism_searched": "The radical binds to the reacting Ge atom, and the bond parts. An attack on the bond's other atom is another step.", "site_and_mechanism": "directly", "bonds_to_form": ["Ge52–F81"], "bonds_to_break": ["Ge52–Ge45"]}, "outcome": "No barrier was found along this path. DFT followed it to the reacted state. It starts 0.15 eV below the reactants apart, with the gas's nearest atom 2.9 Å from one of the surface's. The etchant was led in along one line, and was let go 2.0 Å from the atom at which it was aimed. From any point to a later one the energy rose by no more than 0.01 eV. On that line the radical first bound to the bond's other atom, and was led on from there. A free one would probably rest there, and the barrier onward from there isn't given.", "values": [{"quantity": "barrier from the path's start to its end, for a radical that is led past another atom", "definition": "No saddle was found, in r²SCAN+rVV10. The other methods didn't test that.", "eV": {"r²SCAN+rVV10": 0.0}}, {"quantity": "reaction energy", "definition": "The energy of the path's end less that of the reactants apart. It's negative where the step releases energy. The product is the minimum in which this path ends, and may not be the lowest.", "eV": {"r²SCAN+rVV10": -3.14, "HSE06-D3(BJ)": -2.83, "rev-vdW-DF2": -3.36, "RPBE": -2.88, "ωB97M-V on a cluster": -2.97}, "agreement": "The slab's 3 methods with dispersion agree on the sign, and span 0.53 eV, or 17% of r²SCAN+rVV10's value. RPBE, without dispersion, has the same sign as r²SCAN+rVV10.", "zero_point_term_to_add_eV": {"r²SCAN+rVV10": 0.04}}], "notes": ["A separate search over sites and conformers found no product of this equation alone that lies more than 0.05 eV below this path's."], "states": {"about": "All of these are r²SCAN+rVV10's, unless a key names another method. An atom's number is its place in the cell, and a bonded neighbour is any atom within about 1.3 times the sum of the covalent radii, which at a saddle can be a mere contact. Energies count from the surface before the step, with any arriving gas far away. Bader's charges are left out where their basins were doubtful, and on a slab with covalent bonds between like atoms, where their signs can mislead. Löwdin's are on another scale, and are too positive by the electrons that their orbitals miss, as their mean shows. Atoms' moments are Hirshfeld's. A slab's gap and edges are those of the whole thin slab at its k-points, surface states and underside included, so they aren't the material's own. Those points omit Γ, so they can overstate even the slab's gap, and serve only to compare states. The dipole is the whole cell's, and is positive where its positive end is on top.", "in_order": [{"state": "the surface before the step", "is": "a minimum", "lengths_Å": {"Ge52–Ge45": 2.45}, "bonded_neighbours_Å": {"Ge45": "Si53 2.39, Si37 2.41, Si40 2.43, Ge52 2.45", "Ge52": "F76 1.74, Ge44 2.44, Ge45 2.45, Si49 2.47"}, "loewdin_charges_e": {"Ge45": -0.13, "Ge52": 0.58, "mean of all atoms": 0.04}, "gap_eV": {"r²SCAN+rVV10": 1.4, "HSE06-D3(BJ)": 1.82}, "band_edges_from_the_vacuum_eV": {"r²SCAN+rVV10": {"highest_filled": -7.02, "lowest_empty": -5.61}, "HSE06-D3(BJ)": {"highest_filled": -7.36, "lowest_empty": -5.54}}, "dipole_e_Å": -1.38}, {"state": "the arriving gas", "is": "an atom of F", "bonded_neighbours_Å": {"F81": "none"}, "loewdin_charges_e": {"F81": 0.0, "mean of all atoms": 0.0}, "moments_muB": {"molecule": 1.0, "F81": 1.0}}, {"state": "the path's start", "is": "no minimum, but the outer end of the line along which the etchant was led", "energy_eV": -0.15, "lengths_Å": {"Ge52–F81": 4.48, "Ge52–Ge45": 2.44}}, {"state": "the path's end", "is": "a minimum", "energy_eV": -3.14, "lengths_Å": {"Ge52–F81": 1.74, "Ge52–Ge45": 3.21}, "bonded_neighbours_Å": {"Ge45": "Si53 2.38, Si37 2.39, Si40 2.41", "Ge52": "F81 1.74, F76 1.76, Si49 2.45, Ge44 2.47", "F81": "Ge52 1.74"}, "loewdin_charges_e": {"Ge45": -0.09, "Ge52": 0.97, "F81": -0.45, "mean of all atoms": 0.04}, "moments_muB": {"cell": 1.0, "Ge45": 0.44}, "gap_eV": {"r²SCAN+rVV10": 0.48, "HSE06-D3(BJ)": 0.82}, "dipole_e_Å": -1.46}]}, "structures": {"about": "Positions in Å of the reacting groups and the atoms that hold them, with the vacuum along +z. The minima and saddles are r²SCAN+rVV10's. The slab is periodic in its plane, so two bonded atoms may be printed a cell apart.", "the path's start": "Si37 8.28 5.54 12.38; Si40 11.10 2.77 12.56; Ge44 6.84 1.40 13.95; Ge45 9.67 4.23 13.86; Si49 6.04 5.11 15.13; Ge52 7.76 3.34 15.10; Si53 10.54 6.03 15.16; F76 8.22 2.95 16.74; F81 10.48 2.77 18.62", "the path's end": "Si37 8.27 5.52 12.38; Si40 11.12 2.76 12.54; Ge44 6.86 1.42 13.97; Ge45 9.69 4.23 13.80; Si49 5.92 5.26 15.15; Ge52 7.22 3.24 15.60; Si53 10.52 5.99 15.17; F76 6.08 2.62 16.80; F81 8.67 3.32 16.56"}, "notes_on_the_results": {"doubts": ["The program warned of the electronic state or energy of the path's end (changed spin)."]}, "run_times": ["r²SCAN+rVV10 relaxation, with the learned potential PET-MAD choosing the steps, 5 runs (80 to 81 atoms): 42 to 4,505 s each on 16 vCPUs (AMD EPYC, Intel Xeon).", "r²SCAN+rVV10 single point, with a search for lower electronic states, 12 runs (80 to 81 atoms): 64 to 1,442 s each on 16 vCPUs (AMD EPYC, Intel Xeon).", "search for the step's paths with the learned potential PET-MAD and D3(BJ) (81 atoms): 2,440 s on 16 vCPUs (Intel Xeon).", "starts for a second search with the learned potential PET-MAD and D3(BJ) (81 atoms): 69 s on 8 vCPUs (AMD EPYC).", "searches for saddles and their ends with a learned potential, and not DFT (81 atoms): 38 s on one shared H100.", "single points on a second search's paths with the learned potential PET-MAD and D3(BJ) (81 atoms): 74 s on 4 vCPUs (AMD EPYC).", "r²SCAN+rVV10 relaxation of a molecule in the DFT code, with the learned potential PET-MAD choosing the steps (1 atoms): 19 s on 8 vCPUs (AMD EPYC).", "r²SCAN+rVV10 single point of a molecule in the DFT code, with a search for lower electronic states (1 atoms): 22 s on 8 vCPUs (AMD EPYC).", "r²SCAN+rVV10 search for saddles and their ends in the DFT code, with the learned potential PET-MAD choosing the steps, 2 runs (81 atoms): 4,763 to 9,777 s each on 16 vCPUs (AMD EPYC).", "search for the lowest product with the learned potential PET-MAD and D3(BJ) (81 atoms): 112 s on 16 vCPUs (Intel Xeon).", "first guesses at the step's saddles with the learned potential PET-MAD and D3(BJ) (81 atoms): 115 s on 16 vCPUs (AMD EPYC).", "relaxations with a learned potential, and not DFT (81 atoms): 17 s on one shared H100.", "checks of the proposed structures with the learned potential PET-MAD and D3(BJ) (81 atoms): 15 s on 8 vCPUs (AMD EPYC).", "rev-vdW-DF2 single point, with a search for lower electronic states, 4 runs (80 to 81 atoms): 61 to 395 s each on 16 vCPUs (AMD EPYC, Intel Xeon).", "RPBE single point, with a search for lower electronic states, 4 runs (80 to 81 atoms): 67 to 215 s each on 16 vCPUs (AMD EPYC, Intel Xeon).", "HSE06-D3(BJ) single point, with a search for lower electronic states, 2 runs (81 atoms): 931 to 1,064 s each on 16 vCPUs (Intel Xeon).", "rev-vdW-DF2 single point of a molecule in the DFT code, with a search for lower electronic states (1 atoms): 17 s on 8 vCPUs (AMD EPYC).", "RPBE single point of a molecule in the DFT code, with a search for lower electronic states (1 atoms): 8 s on 8 vCPUs (AMD EPYC).", "HSE06-D3(BJ) single point of a molecule in the DFT code, with a search for lower electronic states (1 atoms): 10 s on 8 vCPUs (AMD EPYC).", "HSE06-D3(BJ) single point, with a search for lower electronic states, 2 runs (80 to 81 atoms): 19 to 24 s each on one H200.", "r²SCAN+rVV10 force constants by finite differences in the DFT code, 8 runs (80 to 81 atoms): 650 to 3,870 s each on 16 vCPUs (AMD EPYC, Intel Xeon).", "r²SCAN+rVV10 force constants by finite differences in the DFT code (1 atoms): 24 s on 8 vCPUs (AMD EPYC).", "rev-vdW-DF2 single points on 4 structures in the DFT code, with a search for lower electronic states (81 atoms): 1,488 s on 16 vCPUs (Intel Xeon).", "RPBE single points on 4 structures in the DFT code, with a search for lower electronic states (81 atoms): 1,995 s on 16 vCPUs (Intel Xeon).", "HSE06-D3(BJ) single points on 4 structures in the DFT code, with a search for lower electronic states (81 atoms): 2,913 s on 16 vCPUs (Intel Xeon).", "search for open lines to the bond with the learned potential PET-MAD and D3(BJ) (81 atoms): 652 s on 16 vCPUs (AMD EPYC).", "r²SCAN+rVV10 search for a direct attack in the DFT code, with the learned potential PET-MAD choosing the steps, 5 runs (81 atoms): 3,008 to 4,418 s each on 16 vCPUs (AMD EPYC, Intel Xeon).", "search for an intact product with the learned potential PET-MAD and D3(BJ) (81 atoms): 235 s on 16 vCPUs (AMD EPYC).", "single points of a molecule or a capped cluster in HSE06-D3(BJ), ωB97M-V, r²SCAN+rVV10, in a triple-zeta basis, in the DFT code, 3 runs (1 to 26 atoms): 3 to 56 s each on 8 vCPUs (AMD EPYC)."]}